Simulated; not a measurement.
{"formula": "YMgSn", "space_group": "P-62m", "property": "Mössbauer parameters", "of": {"nucleus": "119Sn"}, "method": {"name": "r²SCAN", "program": "dft", "known_error": "These runs use the DFT code's usual PAW data, as the ground state did."}, "notes": ["The parameters are for atoms at rest. Velocities are for the γ ray of 23.87 keV. The splitting has the sign of eQVzz, for the excited level's tabulated quadrupole moment Q of −132 mb (Stone, IAEA, INDC(NDS)-0833, 2021). A site's number counts its element's sites in the structure's order.", "The hyperfine field rests on the calculated magnetic order, leaves out its orbital and dipolar parts, and isn't given as a value. At Sb in Pd₂MnSb it was 15% too large (Phys. Rev. C 13, OSTI 7362589).", "The isomer shift is against CaSnO₃ or SnO₂, from the density at the nucleus by a straight line that is fitted to the measured shifts of 27 sites. How well it ranks similar crystals hasn't been tested.", "Spin–orbit coupling is left out, which can move the gradients at and beside Sn. In our tests it moved some heavy elements' by next to nothing, and Bi's in Bi₂Se₃ by over half.", "The gradients are those of the magnetic state, whose order, uneven filling of the orbitals or slight distortion can give a site a gradient or an asymmetry that the structure's symmetry forbids.", "The remaining notes are on the crystal's structure and ground state.", "r²SCAN can give a metal moments that are too large, or that the real one lacks, and can choose the wrong order."], "values": {"sites": {"Sn1": {"isomer_shift_mm_per_s": 1.83, "quadrupole_splitting_mm_per_s": -0.21, "Vzz_1e21_V_per_m2": 2.52, "asymmetry": 0, "Vzz_axis": "along c", "contact_hyperfine_field_T": null}, "Sn2": {"isomer_shift_mm_per_s": 1.73, "quadrupole_splitting_mm_per_s": 0.77, "Vzz_1e21_V_per_m2": -9.24, "asymmetry": 0, "Vzz_axis": "along c", "contact_hyperfine_field_T": null}}, "mean_isomer_shift_mm_per_s": 1.77}, "structure": {"cell": {"a": 7.717, "c": 4.445}, "sites": [["Y", "3f", 0.4051, 0, 0], ["Mg", "3g", 0.7489, 0, 0.5], ["Sn", "1a", 0, 0, 0], ["Sn", "2d", "1/3", "2/3", 0.5]], "relaxed_in": "r²SCAN", "starting_structure": "a calculated one from the Alexandria database"}, "ground_state": {"method": "r²SCAN", "program": "dft", "energy_above_hull_meV_per_atom": 70, "magnetic_order": "ferromagnetic"}, "notes_on_the_results": {"notes": ["At Sn1 the calculation gives a contact hyperfine field of +25.5 T, counted as positive along the crystal's net spin moment.", "At Sn2 the calculation gives a contact hyperfine field of +6.2 T, counted as positive along the crystal's net spin moment.", "By Löwdin's projections in the DFT code, Sn1's valence shell holds 1.54 s and 3.94 p electrons, of which the p orbital along the axis of Vzz holds 1.36 electrons, and the two across it 1.29 each on average; Sn2's valence shell holds 1.44 s and 3.71 p electrons, of which the p orbital along the axis of Vzz holds 1.24 electrons, and the two across it 1.23 each on average. These counts move charge from anions to cations, so they compare only between sites with like neighbours, and to about 0.03 electron. In our tests an imbalance of under 0.2 electron followed the gradient poorly. In a few test crystals an s electron was worth about +3.6 mm/s of shift, and a p electron −0.4.", "The remaining notes are on the crystal's structure and ground state.", "The crystal lies 70 meV per atom above another structure of this formula, one built by analogy with a form of TbMgSn, in space group I4/mmm."]}, "run_times": {"this_property": ["r²SCAN single point with electric field gradients (9 atoms, 2,178 k-points, spin-polarised): 7.1 min on 4 vCPUs (Intel Xeon).", "r²SCAN single point with electric field gradients on a coarser k-mesh as a check (9 atoms, 1,134 k-points, spin-polarised): 6.1 min on 4 vCPUs (Intel Xeon).", "r²SCAN single point, 2 runs (9 atoms, 588 k-points, spin-polarised): 49 s to 2.3 min each on 16 vCPUs (Intel Xeon).", "Together these used 1.7 vCPU-hours."]}}